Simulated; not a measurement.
{"formula": "AlRhCl6", "space_group": "C2", "property": "effective masses", "method": {"name": "r²SCAN+rVV10 without spin–orbit coupling or phonons, as the bare bands' conductivity masses, averaged over each edge's carriers at 300 K", "program": "The DFT code and BoltzTraP2 26.3.1"}, "notes": ["The layers lie in the ab plane.", "A carrier's mass is the harmonic mean over directions.", "The distance to the next band is the least at one k-point, among the states within 0.1 eV of the edge.", "Coordinates of k are in the reciprocal axes of the conventional cell.", "The remaining notes are on the crystal's structure and ground state.", "In our tests on compounds of Rh, Ir, Pd, Pt or Au with oxygen or a halogen, the gap in r²SCAN+rVV10 was typically 30 to 50% narrower than HSE06's, which may itself be too wide."], "caution": "Some of these results are doubtful; see the notes after them.", "values": {"electron_mass_mₑ": 4.4, "electron_masses_by_direction_mₑ": {"at 4° from [101]": 2.2, "along b": 5.5, "at 6° from [10−1]": 22}, "electron_mass_within_layers_mₑ": 6.0, "electron_density_of_states_mass_mₑ": 12, "effective_density_of_conduction_states_at_300_K_per_cm3": 1e+21, "conduction_bottom_at": "zone-boundary point k = (0.5, 0.5, 0)", "distance_to_the_next_conduction_band_eV": 0.04, "hole_mass_mₑ": 3.8, "hole_masses_by_direction_mₑ": {"at 8° from the normal to the ab plane": 3.1, "across that direction": 4.2}, "hole_mass_within_layers_mₑ": 4.2, "hole_density_of_states_mass_mₑ": 4.3, "effective_density_of_valence_states_at_300_K_per_cm3": 2.2e+20, "valence_top_at": "zone-boundary point k = (0, 1, 0)", "distance_to_the_next_valence_band_eV": 0.13}, "structure": {"cell": {"a": 5.937, "b": 10.276, "c": 6.058, "beta": 108.34}, "sites": [["Al", "2a", 0, 0, 0], ["Rh", "2a", 0, 0.3333, 0], ["Cl", "4c", 0.2197, 0.1652, 0.2311], ["Cl", "4c", 0.2483, 0.991, 0.7711], ["Cl", "4c", 0.248, 0.8439, 0.2292]], "relaxed_in": "r²SCAN+rVV10", "starting_structure": "a calculated one from the Open Quantum Materials Database"}, "ground_state": {"method": "r²SCAN+rVV10", "program": "dft", "energy_above_hull_meV_per_atom": 0, "magnetic_order": "none"}, "notes_on_the_results": {"notes": ["HSE06 puts the conduction bottom at zone-boundary point k = (0, 1, 0.5), so the electrons' masses may differ from these."], "on_the_method": {"known_error": "We have no test on bands as narrow as its electrons' and holes', whose masses depend strongly on the functional, and whose real carriers often hop as small polarons."}}, "run_times": {"this_property": ["r²SCAN+rVV10 single point with band energies, 2 runs (8 atoms, 60 k-points): 7 s (bands at 1 k-point) and 11 s (bands at 86 k-points) on 4 vCPUs (AMD EPYC).", "r²SCAN+rVV10 single point with band energies, 4 runs (8 atoms, 60 k-points): from 8 s (bands at 267 k-points) to 15 s (bands at 320 k-points) on 16 vCPUs (AMD EPYC), summing to 51 s.", "BoltzTraP2, band interpolation and Boltzmann transport (8 atoms, 5 bands, 614 irreducible k-points): 12 s on 4 vCPUs (AMD EPYC).", "Together these used 16 vCPU-minutes."]}}